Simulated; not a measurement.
{"series": "Ru(C2H5)Cp(CO)2* → Ru(C2H5)Cp(CO)* + CO* (Cp is cyclopentadienyl, C5H5) on Ru(10-15)", "what_changes": "the layer that covers the face", "about": "These values are gathered from the members' own records, and the series may have further members that aren't given here. A pair of members is compared in the methods that have both. The methods disagree on it if two put it in opposite orders, each by more than any stated margin, and it's otherwise too close to tell if one is within that margin. Signs are counted likewise. A percentage is null where the mean size is within the margin. Agreement between methods doesn't show that they're right.", "quantities": [{"quantity": "the top above the free molecule, in eV", "methods_and_checks": ["Plane-wave PAW DFT. rev-vdW-DF2 made the structures and vibrations, from starts that learned potentials proposed, and r²SCAN+rVV10, optB88-vdW and RPBE are single points on those structures. optB88-vdW is close kin to rev-vdW-DF2, so their agreement shows little. RPBE has no dispersion, so it binds large fragments too weakly, to the slab and to each other. A star marks what is adsorbed. Energies are electronic, with no zero-point energy unless they say so. PET-MAD ran with D3 dispersion. A covered cell keeps its whole layer, and no barrier to getting through that is counted. Against 15 barriers of small molecules on Ru, Rh, Ir and NiAl, derived from measurements (three are those of functionals that match molecular beams, one of them RPBE), the mean absolute error was 0.41 eV (46% of the mean size) in rev-vdW-DF2, 0.50 (55%) in r²SCAN+rVV10, 0.35 (39%) in optB88-vdW and 0.16 (18%) in RPBE. On average rev-vdW-DF2 put the 7 from the gas 0.56 eV (77%) too low, the 5 splittings on the surface 0.29 eV (31%) too low and the 3 recombinations 0.28 eV (22%) too high. In rev-vdW-DF2, 29 differences between them of over 0.2 eV (0.87 on average) were 58% off, and 86% had the right sign. So rev-vdW-DF2 missed our pass mark (0.2 eV and 25%, with differences under 50% off and 85% right in sign). RPBE met it. Trends between faces are barely tested. No measured case had a halogen, a precursor or a large ligand, or was on Mo or a silicide. That check is of clean faces. Among spectators only two values were checked, water's binding among O on Ru and CO's barrier to burning among O on Rh (with 0.44 of a layer, against the measured 0.5), and the mean absolute error was 0.18 eV (20% of the mean size) in rev-vdW-DF2, 0.33 (37%) in r²SCAN+rVV10, 0.18 (21%) in optB88-vdW and 0.27 (30%) in RPBE. These are too few for a pass."], "members": [{"member": "none", "rev-vdW-DF2": -3.19, "r²SCAN+rVV10": -3.74, "optB88-vdW": -3.13, "RPBE": -0.68}, {"member": "(Cp)*, 3 in the cell, or 1.8 a nm² (Cp is cyclopentadienyl, C5H5)", "rev-vdW-DF2": -3.11, "r²SCAN+rVV10": -3.55, "optB88-vdW": -3.15, "RPBE": -0.46}, {"member": "C2H5*, 7 in the cell, or 4.1 a nm²", "note": "Its own record lists doubts.", "rev-vdW-DF2": -1.78, "r²SCAN+rVV10": -2.28, "optB88-vdW": -1.73, "RPBE": 1.34}, {"member": "CO*, 15 in the cell, or 8.9 a nm²", "note": "Its own record lists doubts.", "r²SCAN+rVV10": -2.88, "optB88-vdW": -2.04, "RPBE": 1.68}, {"member": "NH*, 15 in the cell, or 8.9 a nm²", "rev-vdW-DF2": -1.14, "r²SCAN+rVV10": -1.49, "optB88-vdW": -1.18, "RPBE": 1.6}, {"member": "O*, 15 in the cell, or 8.9 a nm²", "note": "Its own record lists doubts. ", "r²SCAN+rVV10": -1.27, "optB88-vdW": -1.43, "RPBE": 0.52}, {"member": "H*, 20 in the cell, or 11.8 a nm²", "note": "Its own record lists doubts.", "rev-vdW-DF2": -1.85, "r²SCAN+rVV10": -2.41, "optB88-vdW": -1.65, "RPBE": 0.89}]}]}